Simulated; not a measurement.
{"property": "binding energies and charge levels of a defect pair", "host": "zinc-blende GaAs", "formula": "GaAs", "space_group": "F-43m", "defect": "As on a site of Ga next to N on a site of As", "symbol": "As_Ga–N_As", "method": "The defects' values and the gaps are calculated by DFT, and not measured. The main ones are the hybrid HSE06's, with r²SCAN's beside them where those were obtained. The program is the DFT code, a plane-wave PAW code, at 420 eV, with one mean-value k-point in each supercell. In every functional the cell is held at r²SCAN's lattice, and the host's sites and the distances between them are r²SCAN's. At each charge r²SCAN relaxed many starts in the small cell (sites, bonds made or broken, spins and random moves), and the best of those in the main cell. HSE06 then relaxed the best few at the charges that might be stable, with further starts where a carrier might settle on one atom. In the main cell the lowest states' energies add r²SCAN's change from that k-point to a 2×2×2 mesh. Charged cells have Kumagai and Oba's correction (Phys. Rev. B 89, 195205), by our own code, with the static permittivity. Band edges are the perfect crystal's in the same functional, a hybrid's from a coarse mesh plus r²SCAN's change to a fine one, and they aren't shifted to the measured gap. As a check of the size, r²SCAN's lowest structures were relaxed again in the large cell. There is no spin–orbit coupling, dispersion term or vibrational energy. Each run's spin is collinear and fixed. Open shells with no net spin were tried only on dangling bonds in a covalent crystal, or where some moments had turned over by themselves. Holes on separate anions were mostly tried only with parallel spins, so their net spin is undecided.", "known_error": "Against 60 measured levels of pairs, most of them in Si and none a deep one in an oxide, this method's HSE06 missed by 0.09 eV on average and by at most 0.42, so close levels or spins may be in the wrong order, and 14 of the 60 came out metastable or at or beyond a band's edge. Against 18 measured binding energies HSE06 missed by 0.21 eV on average and by at most 0.74, nearly always binding too strongly. Other functionals' values weren't checked against measurements. Levels in wide-gap oxides and nitrides are probably less sure, since they move with the share of exact exchange. The large cell moved about 95% of r²SCAN's levels and bindings by 0.09 eV or less, though it tends to move a layered host's further. Searching 61 defects again, with three times the random moves, found a lower state in HSE06 for 5 of them, by 0.2 to 0.5 eV, and at 7 of 183 stable charges.", "definitions": "The two parts are nearest neighbours of their kinds of site, and an interstitial lies beside its partner or on an atom beside it. A binding energy is the separate parts' energy less the pair's, so it's positive where they attract. At a fixed charge the parts share it in the cheapest way that their counted states allow, which may leave a hole (h⁺) or an electron (e⁻) to the crystal. At a given Fermi level each has its own stable charge, and electrons come and go at that level. A neutral defect is the lowest of its neutral state and its charged ones with their carriers given to the crystal, at the band's edge or self-trapped. Each charge has the lowest sites, shape and spin that were found for it, so a level may join states on unlike sites. Levels are thermodynamic. Stable charges, structures and unlabelled values are HSE06's. A level at or just beyond an edge is of a localised state, and may lie inside the real gap, above all where HSE06's is too narrow. Another functional's values are for the same charges, from its own valence band, and may lie outside its own gap. They're left out where no such state was obtained in it, or its lowest isn't counted. A state isn't counted if a carrier has over 30% of its weight spread on the far half of the atoms, so shallow, hydrogen-like levels are missing, and such a donor or acceptor shows as charged across the gap. Nor is one in which the host breaks down at an extreme charge, by joining its anions with more holes than the parts bring or by further atoms leaving their sites, though most that have a milder charge's shape do count, as do most pairs with v_O at +2. Such states weren't searched in full. A state's energy is its cell's less the perfect cell's, with its electrons exchanged at the valence band's top and no reservoir for its atoms. Its nearest atoms are in Å from its middle. An atom's moment is the spin in its share of the cell, which can be a neighbour's dangling bond's. A small v is a vacancy.", "notes_with_values_in_HSE06_unless_they_name_another_method": [], "band_gap_eV": {"HSE06": 1.35, "r2SCAN": 0.96}, "binding_energies": {"at_fixed_charge": [{"reaction": "As_Ga(0) + N_As(0) → As_Ga–N_As(0)", "binding_eV": {"HSE06": 1.02, "r2SCAN": 0.96, "r2SCAN_in_the_large_cell": 0.95}}], "by_fermi_level_in_HSE06": [{"fermi_level": "the valence band's top", "reaction": "As_Ga(+2) + N_As(0) + 2 e⁻ → As_Ga–N_As(0)", "binding_eV": {"HSE06": -0.32}}, {"fermi_level": "mid-gap", "reaction": "As_Ga(+1) + N_As(0) + e⁻ → As_Ga–N_As(0)", "binding_eV": {"HSE06": 0.84}}, {"fermi_level": "the conduction band's bottom", "reaction": "As_Ga(0) + N_As(0) → As_Ga–N_As(0)", "binding_eV": {"HSE06": 1.02}}], "between_neutral_defects_in_HSE06": {"binding_eV": {"HSE06": 1.02}, "with_their_carriers_in_the_crystal": []}}, "stable_charges_in_HSE06": [0], "charge_transition_levels": [], "levels_at_or_just_beyond_an_edge_in_HSE06": [{"transition": "(+1/0)", "above_valence_band_eV": {"HSE06": -0.09, "r2SCAN": -0.23}, "below_conduction_band_in_HSE06_eV": 1.44}], "parts_alone": {"As_Ga": {"stable_charges_in_HSE06": [2, 1, 0], "charge_transition_levels": [{"transition": "(+2/+1)", "above_valence_band_eV": {"HSE06": 0.49, "r2SCAN": 0.2, "r2SCAN_in_the_large_cell": 0.22}, "below_conduction_band_in_HSE06_eV": 0.86}, {"transition": "(+1/0)", "above_valence_band_eV": {"HSE06": 0.85, "r2SCAN": 0.6, "r2SCAN_in_the_large_cell": 0.61}, "below_conduction_band_in_HSE06_eV": 0.49}]}, "N_As": {"stable_charges_in_HSE06": [0], "charge_transition_levels": []}}, "states": [{"method": "HSE06, with r²SCAN's change to the finer mesh in its energy", "charge": 2, "stable_for_fermi_levels_eV": null, "net_spin_μB": 0, "structure": "One As lies 0.36 Å from a 4-fold site of Ga, with 1 N at 1.96 Å and 3 As at 2.52 Å. One N lies on a 4-fold site of As, with 1 As at 1.96 Å and 3 Ga at 2.18 Å. Those two atoms are 1.96 Å apart.", "energy_eV": {"HSE06": 3403.042}, "of_which_Kumagai_Oba_correction_eV": 0.277}, {"method": "HSE06, with r²SCAN's change to the finer mesh in its energy", "charge": 1, "stable_for_fermi_levels_eV": null, "net_spin_μB": 1, "structure": "One As lies on a 4-fold site of Ga, with 3 As at 2.47 Å and 1 N at 2.87 Å. One N lies 0.53 Å from a 4-fold site of As, with 3 Ga at 1.99 Å. Those two atoms are 2.87 Å apart. Its largest moments, in μB, are 0.60 on N and 0.10 on As.", "energy_eV": {"HSE06": 3402.743}, "of_which_Kumagai_Oba_correction_eV": 0.053}, {"method": "HSE06, with r²SCAN's change to the finer mesh in its energy", "charge": 0, "stable_for_fermi_levels_eV": [0.0, 1.35], "net_spin_μB": 0, "structure": "One N lies 0.64 Å from a 4-fold site of As, with 3 Ga at 1.91 Å. One As lies on a 4-fold site of Ga, with 3 As at 2.47 to 2.48 Å and 1 N at 3.02 Å. Those two atoms are 3.02 Å apart.", "energy_eV": {"HSE06": 3402.653}, "of_which_Kumagai_Oba_correction_eV": 0, "nearest_atoms": ["N 0.87 0.88 0.87", "As -0.87 -0.88 -0.87", "Ga -0.53 1.79 1.79", "Ga 1.78 1.79 -0.53", "Ga 1.78 -0.53 1.78", "As 0.40 -2.37 -2.38", "As -2.38 -2.37 0.40", "As -2.37 0.40 -2.37"]}, {"method": "HSE06, with r²SCAN's change to the finer mesh in its energy", "charge": -1, "stable_for_fermi_levels_eV": null, "net_spin_μB": 1, "structure": "One N lies 0.66 Å from a 4-fold site of As, with 3 Ga at 1.91 to 1.92 Å. One As lies 0.57 Å from a 4-fold site of Ga, with 3 As at 2.45 to 2.87 Å and 1 N at 2.83 Å. Those two atoms are 2.83 Å apart. Its largest moments, in μB, are 0.43 on As and 0.18 on As.", "energy_eV": {"HSE06": 3404.362}, "of_which_Kumagai_Oba_correction_eV": 0.119}, {"method": "HSE06, with r²SCAN's change to the finer mesh in its energy", "charge": -2, "stable_for_fermi_levels_eV": null, "net_spin_μB": 0, "structure": "One As lies 0.72 Å from a 4-fold site of Ga, with 3 As at 2.46 to 3.06 Å, 1 Ga at 2.61 Å and 1 N at 2.82 Å. One N lies 0.75 Å from a 4-fold site of As, with 3 Ga at 1.89 to 1.95 Å. Those two atoms are 2.82 Å apart.", "energy_eV": {"HSE06": 3405.903}, "of_which_Kumagai_Oba_correction_eV": 0.408}], "search": {"charges_tried": [-2, -1, 0, 1, 2, 3, 4], "r2SCAN_relaxations_in_the_small_cell": 396, "r2SCAN_relaxations_in_the_main_cell": 37, "HSE06_relaxations": 15}, "host_crystal": {"lattice": "relaxed in r²SCAN", "primitive_cell_Å": ["2.8335 -2.8335 0.0000", "-2.8335 0.0000 -2.8333", "2.8335 2.8335 0.0000"], "atoms_Å": ["Ga 0.0000 0.0000 0.0000", "As 1.4167 -1.4167 -1.4167"], "static_permittivity_in_r2SCAN_xx_yy_zz": [13.6, 13.6, 13.6], "supercells": {"small": {"atoms": 64, "nearest_image_Å": 11.3}, "main": {"atoms": 216, "nearest_image_Å": 17.0, "matrix": [[3, 6, 3], [3, 0, 3], [3, 0, -3]], "k_point": [0.23, -0.23, -0.25]}, "large": {"atoms": 440, "nearest_image_Å": 23.7}}}, "run_times": ["search of many r²SCAN relaxations, four at a time, in the small cell, 10 runs (64 atoms): 1,457 to 2,949 s each on 16 vCPUs (AMD EPYC).", "r²SCAN relaxation, in the main cell: 72 s on 32 vCPUs (AMD EPYC).", "r²SCAN relaxation, in the main cell, 38 runs: 7 to 21 s each on one H100.", "HSE06 band edges, in the primitive cell (2 atoms): 15 s on 32 vCPUs (AMD EPYC).", "r²SCAN band edges, in the primitive cell, 2 runs (2 atoms): 6 to 25 s each on 32 vCPUs (AMD EPYC).", "HSE06 relaxation, in the main cell, 16 runs: 16 to 62 s each on one H100.", "r²SCAN single point, in the main cell on 2×2×2 k-points: 273 s on 32 vCPUs (AMD EPYC).", "r²SCAN single point, in the main cell on 2×2×2 k-points, 15 runs: 11 to 22 s each on one H100.", "r²SCAN single point, in the main cell, 6 runs: 5 to 9 s each on one H100.", "r²SCAN relaxation, in the large cell, 4 runs: 14 to 43 s each on one H100."]}